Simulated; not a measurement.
{"formula": "TbRuGa3", "space_group": "Pm-3m", "property": "plasma frequency and Fermi velocity", "method": {"name": "r²SCAN", "program": "Our DFT code and BoltzTraP2 26.3.1", "known_error": "In our tests on 28 metals, its plasma frequencies missed the measured ones by 13% in the median and were mostly too high, most of all in the magnets Fe and FeSn, at 1.7 and 2.6 times the measured."}, "notes": ["BoltzTraP2 interpolated the bands from 91 irreducible k-points. The sums over the Fermi surface are at 300 K, without spin–orbit coupling. The plasma frequency is Drude's, unscreened. All electrons are taken to have one mean free path λ, which isn't calculated. Correlations that make electrons heavier are left out.", "The remaining notes are on the crystal's structure and ground state.", "Tb is calculated as trivalent, with its 4f electrons held in the core, so their moment and levels are left out. Its PAW file is pslibrary's, regenerated with an added f projector that was set by agreement with VASP."], "structure": {"cell": {"a": 6.39}, "sites": [["Tb", "3c", 0, 0.5, 0.5], ["Ru", "3d", 0.5, 0, 0], ["Ga", "1b", 0.5, 0.5, 0.5], ["Ga", "8g", 0.2093, 0.2093, 0.2093]], "relaxed_in": "r²SCAN", "starting_structure": "a calculated one from the Materials Project"}, "values": {"plasma_frequency_eV": 3.46, "rms_fermi_velocity_1e5_m_per_s": 4.77, "resistivity_times_mean_free_path_1e-16_ohm_m2": 21.2}, "ground_state": {"method": "r²SCAN", "program": "our DFT code", "energy_above_hull_meV_per_atom": 10, "magnetic_order_without_4f_moments": "none"}, "notes_on_the_results": {"notes": ["On their own k-mesh, these sums have 0.35 states per eV and atom at the Fermi level."]}, "run_times": {"this_property": ["Our DFT code, r²SCAN single point with band energies (15 atoms, 256 k-points, bands at 20 k-points): 22 s on 4 vCPUs (AMD EPYC).", "Our DFT code, r²SCAN single point with band energies, 4 runs (15 atoms, 256 k-points): from 10 s (bands at 44 k-points) to 25 s (bands at 320 k-points) on 16 vCPUs (AMD EPYC), summing to 70 s.", "BoltzTraP2, band interpolation and Boltzmann transport, 3 runs (15 atoms, 6 bands): from 3 s (20 irreducible k-points) to 4 s (44 irreducible k-points) on 4 vCPUs (AMD EPYC), summing to 10 s.", "Together these used 21 vCPU-minutes."]}}